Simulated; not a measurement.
{"formula": "Nb4WGe3", "space_group": "I4/mcm", "property": "relaxed structure and formation energy", "method": {"name": "r²SCAN", "program": "dft", "known_error": "On alloys and other crystals with few anions or none in our tests, it missed measured formation enthalpies by 0.05 eV per atom and volumes by 1.5% on average. Its competing phases and elements may have used any of our builds. Put on one zero, their energies agreed within 0.13 meV per atom in nine of ten, but about one magnetic run in fifty ended in another state."}, "notes": ["A learned potential took the relaxation's first steps, and DFT finished it. No distortion of lower symmetry was looked for, except any that an order of spins or orbitals brings, so the crystal may be unstable against one.", "The values with spin–orbit coupling rest on a further run, with no atom moved. All the others leave it out.", "The hull is built from a list of measured and predicted phases of these elements, in the same method. Most of those were relaxed by a learned potential and then loosely by DFT, which in a few left the potential's cell as it was.", "In our tests the cohesive energies of 22 transition metals missed by 0.4 eV per atom on average, and a compound carries its elements' errors in proportion.", "The states at the Fermi level are averaged over about 0.1 eV.", "A label such as Ge1 counts that element's sites, in the structure's order.", "The formation energy is relative to bcc Nb, bcc W and diamond Ge.", "Our list of phases has no other structure of this formula, so none was compared."], "values": {"formation_energy_eV_per_atom": -0.446, "energy_above_hull_meV_per_atom": 3, "cohesive_energy_eV_per_atom": 6.11, "band_gap_eV": 0.0, "states_at_fermi_level_per_eV_per_atom": 0.58, "unenhanced_sommerfeld_coefficient_mJ_per_K2_per_mol_of_atoms": 1.37, "density_g_per_cm3": 9.84, "volume_Å3_per_atom": 16.32, "magnetic_order": "none", "formation_energy_with_spin_orbit_eV_per_atom": -0.445, "band_gap_with_spin_orbit_eV": 0.0, "states_at_fermi_level_with_spin_orbit_per_eV_per_atom": 0.57, "dimensions_of_bonding": 3, "is_polar": false, "nearest_neighbours_Å": {"Ge–Ge": 2.56, "W–W": 2.56, "W–Ge": 2.67, "Nb–Ge": 2.68}, "neighbours": {"Nb": "6 Ge at 2.68 to 2.93 Å, 7 Nb at 2.84 to 3.39 Å and 2 W at 3.16 Å", "W": "2 W at 2.56 Å, 4 Ge at 2.67 Å and 8 Nb at 3.16 Å", "Ge1": "2 Ge at 2.56 Å and 8 Nb at 2.72 Å", "Ge2": "2 W at 2.67 Å and 8 Nb (2 at 2.68, 2 at 2.69 and 4 at 2.93 Å)"}, "lowest_mixture_of_other_formulas": [{"formula": "Nb5Ge3", "space_group": "I4/mcm", "share_of_atoms": 0.714, "formation_energy_eV_per_atom": -0.555, "structure_is_from": "Alexandria"}, {"formula": "NbGe2", "space_group": "P6_222", "share_of_atoms": 0.161, "formation_energy_eV_per_atom": -0.329, "structure_is_from": "the Materials Project"}, {"formula": "W", "share_of_atoms": 0.125}], "energy_above_that_mixture_meV_per_atom": 3}, "structure": {"cell": {"a": 10.103, "c": 5.116}, "sites": [["Nb", "16k", 0.0765, 0.2248, 0], ["W", "4b", 0, 0.5, 0.25], ["Ge", "4a", 0, 0, 0.25], ["Ge", "8h", 0.1643, 0.6643, 0]], "relaxed_in": "r²SCAN", "before_relaxation": {"source": "a guess, made by putting other elements into another crystal's structure, and relaxing or resizing it with learned potentials", "space_group": "I4/mcm", "cell": {"a": 10.078, "c": 5.149}, "sites": [["Nb", "16k", 0.077, 0.2228, 0], ["W", "4b", 0, 0.5, 0.25], ["Ge", "4a", 0, 0, 0.25], ["Ge", "8h", 0.1633, 0.6633, 0]]}}, "notes_on_the_results": {"notes": ["The relaxed crystal is itself among the listed phases, one built by analogy with a form of Nb₄MoGe₃.", "No lower state came from starting with parallel or opposed spins."]}, "run_times": {"relaxation_and_ground_state": ["The learned potential PET-MAD, first guess at the structure, which DFT may not use (16 atoms): 12 s on 4 vCPUs (AMD EPYC).", "r²SCAN single point, 6 runs (16 atoms): from 13 s (160 k-points, light settings) to 28 s (160 k-points, spin-polarised, light settings) on 4 vCPUs (Intel Xeon), summing to 2.1 min.", "r²SCAN single point, 5 runs (spin-polarised, light settings): from 8 s (16 atoms, 160 k-points) to 31 s (32 atoms, 80 k-points) on 16 vCPUs, summing to 81 s.", "r²SCAN relaxation (16 atoms, 160 k-points, 5 steps): 11 s on 16 vCPUs (AMD EPYC).", "r²SCAN single point with band energies (16 atoms, 160 k-points, bands at 129 k-points): 17 s on 16 vCPUs (AMD EPYC).", "r²SCAN single point with density of states (16 atoms, 81 k-points, 648-point k-mesh for the density of states): 11 s on 16 vCPUs (AMD EPYC).", "r²SCAN+SOC single point with density of states (16 atoms, 81 k-points, 648-point k-mesh for the density of states): 28 s on 16 vCPUs (AMD EPYC).", "Together these used 49 vCPU-minutes."]}}